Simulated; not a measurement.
{"formula": "SrCa7Mn8O23", "space_group": "Pm", "property": "magnetic ground state among collinear orders", "method": {"name": "r²SCAN+U (U = 1.7 eV on Mn)", "program": "dft", "known_error": "On oxides and halides with a U in our tests, it told rightly whether a magnet has a net moment or is an antiferromagnet in 158 of 184, missed measured ordered moments by 0.3 μB on average, and gave an order to 10 of 11 that really have none. Its competing phases and elements may have used any of our builds. Put on one zero, their energies agreed within 0.13 meV per atom in nine of ten, but about one magnetic run in fifty ended in another state."}, "notes": ["The moments are spins alone, and a site's is that within a sphere whose radius is about 0.4 of its atom's shortest bond.", "A label such as Mn2 counts that element's sites, in the structure's order.", "The polarisation is averaged over about 0.1 eV."], "caution": "Some of these results are doubtful; see the notes after them.", "values": {"magnetic_order": "ferromagnetic", "kind_of_order_is_decided_in_this_method": false, "net_moment_μB_per_formula_unit": 26.0, "magnetisation_T": 0.71, "site_moments_μB": {"Mn2": 2.77, "Mn3": 2.95, "Mn1": 2.8, "Mn4": 2.82, "O11": -0.03, "O13": -0.04}, "spin_polarisation_at_fermi_level_percent": 100, "whole_band_gap_of_the_insulating_spin_eV": 2.76, "list_of_orders_from_another_structure_or_filling": [{"order": "parallel spins", "energy_meV_per_magnetic_atom": 0}, {"order": "spins opposed in none of the Mn–Mn pairs at 3.56 Å, none at 3.70 Å, none at 3.74 Å and 8/11 at 3.77 Å", "energy_meV_per_magnetic_atom": 6.9}, {"order": "spins opposed in none of the Mn–Mn pairs at 3.56 Å, half at 3.70 Å, none at 3.74 Å and 4/11 at 3.77 Å", "energy_meV_per_magnetic_atom": 10.2}, {"order": "spins opposed in none of the Mn–Mn pairs at 3.56 Å, all at 3.70 Å, none at 3.74 Å and none at 3.77 Å", "energy_meV_per_magnetic_atom": 12.1}, {"order": "spins opposed in all of the Mn–Mn pairs at 3.56 Å, all at 3.70 Å, all at 3.74 Å and all at 3.77 Å", "energy_meV_per_magnetic_atom": 76}]}, "structure": {"cell": {"a": 7.489, "b": 7.55, "c": 7.521, "beta": 90.43}, "sites": [["Sr", "1a", 0, 0, 0], ["Ca", "1a", 0.0136, 0, 0.476], ["Ca", "1a", 0.4895, 0, 0.0035], ["Ca", "1a", 0.5072, 0, 0.488], ["Ca", "1b", 0.4564, 0.5, 0.5135], ["Ca", "1b", 0.4795, 0.5, 0.0349], ["Ca", "1b", 0.9777, 0.5, 0.0261], ["Ca", "1b", 0.9813, 0.5, 0.5219], ["Mn", "2c", 0.2418, 0.2494, 0.758], ["Mn", "2c", 0.2423, 0.2517, 0.2587], ["Mn", "2c", 0.7352, 0.2637, 0.7528], ["Mn", "2c", 0.7407, 0.249, 0.262], ["O", "1a", 0.1951, 0, 0.7274], ["O", "1a", 0.2697, 0, 0.2892], ["O", "1a", 0.7045, 0, 0.2315], ["O", "1b", 0.2185, 0.5, 0.2212], ["O", "1b", 0.2898, 0.5, 0.7849], ["O", "1b", 0.7023, 0.5, 0.7056], ["O", "1b", 0.778, 0.5, 0.2819], ["O", "2c", 0.2081, 0.2861, 0.5091], ["O", "2c", 0.2763, 0.2203, 0.0088], ["O", "2c", 0.4926, 0.284, 0.2958], ["O", "2c", 0.4939, 0.1976, 0.7272], ["O", "2c", 0.7066, 0.2664, 0.0042], ["O", "2c", 0.7764, 0.2024, 0.5139], ["O", "2c", 0.9884, 0.2853, 0.7928], ["O", "2c", 0.9918, 0.2232, 0.2317]], "relaxed_in": "r²SCAN+U (U = 1.7 eV on Mn)", "starting_structure": "a calculated one from the Materials Project"}, "ground_state": {"method": "r²SCAN+U", "program": "dft", "energy_above_hull_meV_per_atom": 42}, "notes_on_the_results": {"notes": ["By their coarse meshes of k-points, the list's energies can be several meV off.", "The runs in the list of orders had another structure, spin state or filling of the orbitals than the ground state, so their energies don't measure the coupling of its spins.", "The crystal's relaxation began in space group Amm2 with 39 atoms in the primitive cell, and didn't keep that symmetry.", "The magnetic order is undecided, since the lowest states are too close to rank with confidence. One of them has a net moment of 13.3 μB per formula unit, and the values are for another. The pairs that O bridges at over 140° are Mn–O–Mn at 3.57 to 3.83 Å (150 to 165°).", "This is the lowest state found from 35 collinear starts. The list's distances and energies, per Mn, are from rougher runs with fewer k-points, on the structure to which parallel spins first relaxed. With the two compared states relaxed and with the full k-points, the best other state lies 2.1 meV per Mn higher. The list leaves out further states, from +12.3 up.", "Parallel spins gain 27 meV per Mn by a distortion that changes the crystal's symmetry, to which an opposed order led, and the comparison allows for that.", "The electrons with a U may settle in several states, and this is the lowest that a search found in this cell.", "The ground state's Fermi level lies about 0.5 eV above a gap of about 0.4 eV, with 1 electron between them for every 39 atoms. It is a half-metal, with its gap in the minority spin.", "The crystal comes out as a metal with its U, which suits insulators: a U favours moments, and an order of charges or orbitals that would open a gap can be missed."]}}